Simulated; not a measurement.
{"formula": "FrAuCl3", "space_group": "I4/mmm", "property": "relaxed structure and formation energy", "method": {"name": "r²SCAN+rVV10", "program": "dft", "known_error": "On compounds with a large volume per atom in our tests, it missed measured formation enthalpies by 0.06 eV per atom and volumes by 1.7% on average."}, "notes": ["A learned potential took the relaxation's first steps, and DFT finished it. No distortion of lower symmetry was looked for, except any that an order of spins or orbitals brings, so the crystal may be unstable against one.", "The values with spin–orbit coupling rest on a further run, with no atom moved. All the others leave it out.", "The hull is built from a list of measured and predicted phases of these elements, in the same method. Most of those were relaxed by a learned potential and then loosely by DFT, which in a few left the potential's cell as it was.", "A label such as Au1 counts that element's sites, in the structure's order.", "The formation energy is relative to bcc Fr (a calculated form, as the solid has never been made), fcc Au and Cl₂ molecules.", "Rough estimates, from structures that learned potentials relaxed, put some other structures of this formula higher, and DFT didn't calculate them.", "Nearly all the compounds of Fr from which the hull is built are copies of like elements' compounds, so a missing competing phase is likelier than usual.", "Francium has no stable isotope, so this crystal is radioactive."], "caution": "Some of these results are doubtful; see the notes after them.", "structure": {"cell": {"a": 7.396, "c": 10.868}, "sites": [["Fr", "4d", 0, 0.5, 0.25], ["Au", "2a", 0, 0, 0], ["Au", "2b", 0, 0, 0.5], ["Cl", "4e", 0, 0, 0.2125], ["Cl", "8h", 0.276, 0.276, 0]], "relaxed_in": "r²SCAN+rVV10", "before_relaxation": {"source": "a guess, made by putting other elements into another crystal's structure, with its cell estimated from like compounds, by learned potentials and a fit to DFT's volumes", "space_group": "I4/mmm", "cell": {"a": 7.519, "c": 11.063}, "sites": [["Fr", "4d", 0, 0.5, 0.25], ["Au", "2a", 0, 0, 0], ["Au", "2b", 0, 0, 0.5], ["Cl", "4e", 0, 0, 0.2115], ["Cl", "8h", 0.2758, 0.2758, 0]]}}, "values": {"formation_energy_eV_per_atom": -1.301, "energy_above_hull_meV_per_atom": 0, "band_gap_eV": 0.65, "gap_is_direct": false, "least_direct_gap_eV": 0.69, "density_g_per_cm3": 5.88, "volume_Å3_per_atom": 29.72, "magnetic_order": "none", "formation_energy_with_spin_orbit_eV_per_atom": -1.3, "band_gap_with_spin_orbit_eV": 0.62, "least_direct_gap_with_spin_orbit_eV": 0.65, "dimensions_of_bonding": 3, "is_polar": false, "nearest_neighbours_Å": {"Au–Cl": 2.31, "Fr–Cl": 3.72}, "neighbours": {"Fr": "12 Cl (4 at 3.72 and 8 at 3.78 Å) [FrCl₁₂ cuboctahedron]", "Au1": "6 Cl (2 at 2.31 and 4 at 2.89 Å, the nearest two 180° apart)", "Au2": "6 Cl (4 at 2.34 and 2 at 3.13 Å) [AuCl₄ square]", "Cl1": "2 Au at 2.31 and 3.13 Å (180° apart) and 4 Fr at 3.72 Å", "Cl2": "2 Au at 2.34 and 2.89 Å (180° apart) and 4 Fr at 3.78 Å"}, "lowest_mixture_of_other_formulas": [{"formula": "Fr3Au3Cl8", "space_group": "C2/c", "share_of_atoms": 0.7, "formation_energy_eV_per_atom": -1.302, "structure_is_by_analogy": true}, {"formula": "FrAuCl4", "space_group": "C2/c", "share_of_atoms": 0.3, "formation_energy_eV_per_atom": -1.186, "structure_is_by_analogy": true}], "energy_above_that_mixture_meV_per_atom": -34}, "notes_on_the_results": {"notes": ["With a gap as narrow as this crystal's, r²SCAN+rVV10 can put the wrong valley lowest, as it does in Ge.", "Through its 6 Cl, each Au shares corners with 6 Au (Au–Cl–Au 180°). That count leaves out Fr.", "The relaxed crystal is itself among the listed phases, one built by analogy with a form of CsAuCl₃.", "No moments survive from a start with parallel spins.", "The band gap is indirect, from a point near k = (0.4, 0, 0) to the zone-boundary point k = (0.5, 0, 0.5). The least direct gap lies at a point near k = (0.47, 0, 0). Here k is in the reciprocal axes of the conventional cell.", "In our tests on compounds of Rh, Ir, Pd, Pt or Au with oxygen or a halogen, so narrow a gap in r²SCAN+rVV10 was typically 45 to 65% narrower than HSE06's, which may itself be too wide."]}, "run_times": {"relaxation_and_ground_state": ["The learned potential PET-MAD, first guess at the structure, which DFT may not use (10 atoms): 16 s on 4 vCPUs (AMD EPYC).", "r²SCAN+rVV10 single point, 4 runs (10 atoms): from 21 s (75 k-points) to 45 s (3×3×3 k-mesh, spin-polarised) on 4 vCPUs (AMD EPYC), summing to 2.0 min.", "r²SCAN+rVV10 relaxation (10 atoms, 75 k-points, 6 steps): 1.7 min on 4 vCPUs (AMD EPYC).", "r²SCAN+rVV10 single point with band energies (10 atoms, 75 k-points, bands at 63 k-points): 14 s on 16 vCPUs (AMD EPYC).", "r²SCAN+rVV10 single point with band energies (10 atoms, 75 k-points, bands at 13 k-points): 27 s on 4 vCPUs (AMD EPYC).", "r²SCAN+rVV10+SOC single point with band energies (10 atoms, 75 k-points, bands at 13 k-points): 39 s on 16 vCPUs (AMD EPYC).", "Together these used 32 vCPU-minutes."]}}